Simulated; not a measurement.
{"formula": "KNa2PO3S", "space_group": "Cm", "property": "band gap", "method": {"name": "HSE06, without phonons or spin–orbit coupling, but for the values that name the coupling", "program": "dft", "known_error": "In our tests on crystals other than halides to which it gave 4 to 6 eV, HSE06 missed 14 measured band gaps by 0.4 eV on average, nearly always too narrow, and 28 edges of absorption by as much, either way."}, "notes": ["HSE06's band edges were sought on its k-mesh, at points where the ground state's bands lie at or near their edges, and where its own levels pointed to a narrower gap. So a place that symmetry doesn't fix is usually taken from those bands, and is only rough.", "Coordinates of k are in the reciprocal axes of the conventional cell."], "structure": {"cell": {"a": 7.671, "b": 7.9, "c": 5.483, "beta": 127.86}, "sites": [["K", "2a", 0, 0, 0], ["Na", "4b", -0.0012, 0.2845, 0.4565], ["P", "2a", 0.3932, 0, 0.8911], ["O", "2a", 0.3785, 0, 0.5991], ["O", "4b", 0.2905, 0.1608, 0.9123], ["S", "2a", 0.724, 0, 0.29]], "relaxed_in": "r²SCAN", "starting_structure": "a calculated one from the Open Quantum Materials Database"}, "values": {"band_gap_eV": 5.41, "gap_type": "indirect", "valence_top_at": "near k = (0.54, 0, 0)", "conduction_bottom_at": "Γ", "least_direct_gap_eV": 5.68, "least_direct_gap_at": "Γ", "band_gap_with_spin_orbit_eV": 5.41}, "ground_state": {"method": "r²SCAN", "program": "dft", "energy_above_hull_meV_per_atom": 14, "band_gap_eV": 4.68, "magnetic_order": "none"}, "notes_on_the_results": {"notes": ["Spin–orbit coupling doesn't change the gap in r²SCAN on this structure, and so is taken not to change HSE06's."]}, "run_times": {"this_property": ["HSE06 single point with band energies (8 atoms, 45 k-points, bands at 7 k-points): 11 s on 16 vCPUs (Intel Xeon).", "r²SCAN+SOC single point with band energies (8 atoms, 75 k-points, with a search for the band edges over many further k-points): 14 s on 16 vCPUs (Intel Xeon).", "Together these used 6.7 vCPU-minutes.", "Of these, the runs added for a study of the band edges with spin–orbit coupling (methods run: r²SCAN+SOC) used 3.7 vCPU-minutes.", "A calculation may also rest on runs that weren't added for it."]}}